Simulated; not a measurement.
{"formula": "MgNiO2", "space_group": "P4/mmm", "property": "lattice thermal conductivity", "of": {"temperature_K": 600}, "method": {"name": "the phonons' Boltzmann equation with three-phonon, four-phonon and isotope scattering but none by spins, and wave-like tunnelling between branches, on forces from r²SCAN+U", "program": "The DFT code, phono3py 4.13 and FourPhonon 1.3, with our own scripts for the force constants", "known_error": "In our test of r²SCAN near 300 K on 44 crystals that are bonded in three dimensions, it lay typically 13% above single crystals' measured values and 50% above polycrystals', and one in ten was off by a factor of 2. None of those was a metal or a magnet, or held hydrogen."}, "notes": ["The crystal is taken as perfectly ordered, and any mixing of its elements on one kind of site, as in a solid solution, would usually lower the conductivity, and greatly if their masses differ widely.", "The conductivity is a mean over directions, for the perfect lattice as it is at 0 K, whether or not that survives to this temperature.", "The force constants were fitted to the forces in 70 randomly displaced supercells, with Born charges found by perturbation theory with PBEsol+U, on the crystal as relaxed in that, with a U of 6.2 eV on Ni.", "The strongest bonds set the cubic forces' share, which says little of a loosely held atom.", "The carriers' medians are weighted by the heat that each mode carries, and that of the free path needn't be the product of the other two. These medians follow whichever modes still carry the heat, so more scattering can raise them.", "Branches are counted from the lowest at each wavevector.", "The phonons' mesh has 3,757 wavevectors, and a listed mode's share of the heat is that of all its equivalent wavevectors together. The modes nearest Γ also stand for the longer waves that the mesh misses, so their shares, and those of the lowest frequencies, depend on the mesh.", "Tunnelling between branches is in the conductivity, and is left out of the shares of the heat and of the medians.", "The grains' walls are taken to scatter every phonon. The values by axis within one grain have the bulk crystal's tunnelling.", "An element's sites are numbered in the order in which the structure lists them.", "The heat capacity and the diffusivity too are the vibrations' alone.", "Wavevectors q are in the reciprocal axes of the conventional cell.", "The remaining notes are on the crystal's structure and ground state.", "In our tests on oxides of divalent Mn or Ni, the gap in r²SCAN with a U was mostly too narrow, by up to 1.8 eV.", "r²SCAN+U can choose the wrong magnetic order, or give one to a crystal that really has none."], "structure": {"cell": {"a": 2.963, "c": 4.182}, "sites": [["Mg", "1a", 0, 0, 0], ["Ni", "1d", 0.5, 0.5, 0.5], ["O", "1b", 0, 0, 0.5], ["O", "1c", 0.5, 0.5, 0]], "relaxed_in": "r²SCAN+U (U = 2.4 eV on Ni)", "starting_structure": "a calculated one from the Open Quantum Materials Database"}, "values": {"conductivity_W_per_m_K": 19, "conductivity_by_axis_W_per_m_K": {"a": 20, "b": 20, "c": 18}, "isotopically_pure_conductivity_W_per_m_K": 20, "conductivity_in_100_nm_grains_W_per_m_K": 11, "conductivity_by_axis_within_one_100_nm_grain_W_per_m_K": {"a": 12, "b": 12, "c": 8.8}, "frequency_below_which_heat_is_carried_in_100_nm_grains_cm-1": {"50%": 190, "90%": 392}, "percent_of_heat_by_the_lowest_three_branches_in_100_nm_grains": 58, "lattice_thermal_diffusivity_mm2_per_s": 4.5, "isochoric_heat_capacity_MJ_per_m3_K": 4.21, "heat_carriers": {"median_free_path_nm": 57, "median_speed_km_per_s": 4.7, "median_lifetime_ps": 10.0, "percent_of_heat_capacity_that_carries_half_the_heat": 0.43}, "frequency_below_which_heat_is_carried_cm-1": {"50%": 96, "90%": 333}, "percent_of_heat_by_frequency_cm-1": {"0 to 50": 27, "50 to 100": 25, "100 to 150": 14, "150 to 200": 7, "200 to 250": 5, "250 to 300": 8, "300 to 350": 7, "350 to 400": 3, "400 to 450": 3, "over 450": 2}, "percent_of_heat_by_branch": {"1": 36, "2": 25, "3": 14, "4": 8, "5": 9, "6": 2, "7 to 12": 6}, "modes_that_carry_the_most_heat": [{"branch": 1, "at": "q = (1/17, 0, 0)", "equivalent_wavevectors": 4, "frequency_cm-1": 32, "speed_km_per_s": 4.8, "lifetime_ps": 330, "percent_of_heat": 9.4}, {"branch": 1, "at": "q = (0, 0, 1/13)", "equivalent_wavevectors": 2, "frequency_cm-1": 30, "speed_km_per_s": 4.8, "lifetime_ps": 400, "percent_of_heat": 5.1}, {"branch": 2, "at": "q = (0, 0, 1/13)", "equivalent_wavevectors": 2, "frequency_cm-1": 30, "speed_km_per_s": 4.8, "lifetime_ps": 400, "percent_of_heat": 5.1}, {"branch": 3, "at": "q = (1/17, 0, 1/13)", "equivalent_wavevectors": 8, "frequency_cm-1": 74, "speed_km_per_s": 8.0, "lifetime_ps": 25, "percent_of_heat": 3.3}, {"branch": 1, "at": "q = (1/17, 1/17, 0)", "equivalent_wavevectors": 4, "frequency_cm-1": 45, "speed_km_per_s": 4.7, "lifetime_ps": 140, "percent_of_heat": 3.2}, {"branch": 2, "at": "q = (1/17, 1/17, 1/13)", "equivalent_wavevectors": 8, "frequency_cm-1": 55, "speed_km_per_s": 4.8, "lifetime_ps": 74, "percent_of_heat": 3.1}, {"branch": 2, "at": "q = (1/17, 1/17, 0)", "equivalent_wavevectors": 4, "frequency_cm-1": 46, "speed_km_per_s": 4.7, "lifetime_ps": 120, "percent_of_heat": 2.9}, {"branch": 3, "at": "q = (1/17, 0, 0)", "equivalent_wavevectors": 4, "frequency_cm-1": 54, "speed_km_per_s": 8.0, "lifetime_ps": 28, "percent_of_heat": 2.2}], "heat_capacity_weighted_anharmonic_linewidth_percent_of_frequency": 2.6, "cubic_forces_at_classical_thermal_displacements_percent_of_harmonic": 21, "four_phonon_percent_of_heat_carrying_phonons_scattering": 15, "tunnelling_percent_of_conductivity": 2}, "ground_state": {"method": "r²SCAN+U", "program": "dft", "energy_above_hull_meV_per_atom": 0, "magnetic_order": "antiferromagnetic"}, "notes_on_the_results": {"notes": ["The forces are those of the antiferromagnetic state that was calculated, at 0 K. Its spins then have less symmetry than the crystal, so the fit averages the force constants over their domains, and misses the harmonic forces by 1.0%. Heat that the spins carry is left out, and so is their scattering of phonons. That scattering would lower the lattice's part, above all where the spins are disordered. In our test at 300 K, MnF₂, MnO and MnTe, and NiO and Fe₂O₃ with a U, came out at 0.7 to 1.4 times their measured conductivities, but Cr₂O₃ at 3.4 times.", "The conductivity would be 20% higher without four-phonon scattering, and 1% lower in the relaxation-time approximation.", "Our own correction for the longest sound waves, which phono3py's mesh samples poorly, gives 14% of the conductivity.", "Tunnelling isn't calculated again for the mean values without four-phonon scattering, with one isotope of each element and in grains, but is held at 0.41 W/(m K).", "By the fitted force constants, the lowest optical mode at Γ is 230 cm⁻¹, moving the atoms mostly perpendicular to c, with 47% of its kinetic energy on Mg, 36% on Ni and 18% on O (17% on O2); and the lowest mode of the waves that double the cell, at Z, is 148 cm⁻¹, moving the atoms mostly perpendicular to c, with 87% of its kinetic energy on Ni and 13% on O (13% on O1).", "A separate calculation of its harmonic spectrum, by frozen waves, found no imaginary mode at its own wavevectors."]}, "run_times": {"this_property": ["Drawing of randomly displaced supercells: 1 s on 4 vCPUs (Intel Xeon).", "r²SCAN+U single point, 56 runs (spin-polarised): from 6 s (24 atoms, 2×2×2 k-mesh) to 33 s (40 atoms, 2×2×2 k-mesh) on 4 vCPUs (AMD EPYC), summing to 16 min.", "r²SCAN+U single point, 18 runs (spin-polarised): from 10 s (32 atoms, 20 k-points) to 26 s (40 atoms, 18 k-points) on 16 vCPUs (AMD EPYC), summing to 4.1 min.", "PBEsol+U single point, 2 runs (8 atoms, spin-polarised): 7 s (120 k-points) and 9 s (540 k-points) on 4 vCPUs.", "PBEsol+U relaxation (8 atoms, 120 k-points, spin-polarised, 5 steps): 5 s on 16 vCPUs (AMD EPYC).", "PBEsol+U single point with band energies, 2 runs (8 atoms, 540 k-points, spin-polarised): 9 s (bands at 143 k-points) and 11 s (bands at 39 k-points) on 4 vCPUs.", "PBEsol+U DFPT permittivity and Born charges with their ground state (8 atoms, 120 k-points, 480-point k-mesh for the field's response in a reduced basis, 800-point k-mesh for the sum of the electric susceptibility, spin-polarised): 2.1 min on 4 vCPUs (AMD EPYC).", "phono3py and FourPhonon, phonon Boltzmann transport with three-phonon scattering and randomly sampled four-phonon processes, after a fit of force constants to given forces (4 atoms, 3,757 three-phonon q-points): 2.5 min on 16 vCPUs (AMD EPYC).", "Together these used 3.0 vCPU-hours."]}}